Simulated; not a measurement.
{"formula": "Na3Cd2RuO6", "space_group": "C2/m", "property": "Mössbauer parameters", "of": {"nucleus": "99Ru"}, "method": {"name": "r²SCAN", "program": "dft", "known_error": "In our tests its isomer shifts missed 11 measured ones by 0.06 mm/s on average, of a range of 1.9."}, "notes": ["The parameters are for atoms at rest. Velocities are for the γ ray of 89.4 keV. The coupling is eQVzz, for the excited level's tabulated quadrupole moment Q of +231 mb (Stone, IAEA, INDC(NDS)-0833, 2021).", "The hyperfine field rests on the calculated magnetic order, leaves out its orbital and dipolar parts, which can be as large, and isn't given as a value. In our tests on two oxides, with parallel spins, it was 0.9 and 2.9 times the measured one.", "The isomer shift is against Ru metal, from the density at the nucleus by a straight line that is fitted to the measured shifts of 11 sites. Four of those are complex ions, which we calculated in salts of our own choice. We haven't compared this nucleus's calculated couplings with measured ones.", "The gradients are those of the magnetic state, whose order, uneven filling of the orbitals or slight distortion can give a site a gradient or an asymmetry that the structure's symmetry forbids.", "The gradient at Ru depends on how its open d shell is filled, which spin–orbit coupling, left out here, can change. In our tests on four salts of Fe with nearly degenerate d orbitals, the splittings were mostly 1.6 to 3 times too large.", "The remaining notes are on the crystal's structure and ground state.", "r²SCAN can choose the wrong magnetic order, or give one to a crystal that really has none."], "caution": "The crystal's structure or ground state is in some doubt; see the notes after the results.", "values": {"sites": {"Ru": {"isomer_shift_mm_per_s": 0.04, "quadrupole_coupling_mm_per_s": -0.18, "Vzz_1e21_V_per_m2": -2.28, "asymmetry": 0.3, "Vzz_axis": "towards a neighbouring O", "contact_hyperfine_field_T": null}}}, "structure": {"cell": {"a": 5.658, "b": 9.763, "c": 5.675, "beta": 109.98}, "sites": [["Na", "2a", 0, 0, 0], ["Na", "4g", 0, 0.3337, 0], ["Cd", "4h", 0, 0.1671, 0.5], ["Ru", "2d", 0, 0.5, 0.5], ["O", "4i", 0.2821, 0, 0.707], ["O", "8j", 0.2162, 0.3552, 0.7158]], "relaxed_in": "r²SCAN", "starting_structure": "a calculated one, made by putting other elements into a structure from the Materials Project or the Crystallography Open Database and relaxing it with the learned potential PET-OMat"}, "ground_state": {"method": "r²SCAN", "program": "dft", "energy_above_hull_meV_per_atom": 12, "magnetic_order": "antiferromagnetic"}, "notes_on_the_results": {"notes": ["At Ru the calculation gives a contact hyperfine field of size 48.9 T.", "By Löwdin's projections, Ru's d orbitals hold 5.93 electrons, and dxy + dx²−y² − (dxz + dyz)/2 − dz² is −0.01, with z along the axis of Vzz. These counts move charge from anions to cations, so they compare only between sites with like neighbours, and to about 0.03 electron. A positive imbalance makes Vzz more positive, but uneven p orbitals, which aren't counted, often outweigh it.", "The remaining notes are on the crystal's structure and ground state.", "A non-collinear magnetic order, of which none was calculated, is likely to be lower.", "Without a U, the gap in r²SCAN of a compound with moments on an open d shell can be several times too narrow.", "The ground state leaves out spin–orbit coupling, which is strong on Ru, and can change or remove the moments, and with them the order and any gap."]}, "run_times": {"this_property": ["r²SCAN single point with electric field gradients (24 atoms, 144 k-points, spin-polarised): 69 s on 16 vCPUs (Intel Xeon).", "r²SCAN single point (24 atoms, 144 k-points, spin-polarised): 55 s on 16 vCPUs (Intel Xeon).", "Together these used 33 vCPU-minutes."]}}